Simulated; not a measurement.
{"formula": "RbAgB2Br8", "space_group": "R-3", "property": "electric field gradients and quadrupole couplings", "method": {"name": "r²SCAN+rVV10", "program": "dft", "known_error": "In our tests on 74 crystals, 83 quadrupole couplings of various elements lay typically 10% from the measured ones, and within 25% four times in five, though small ones can be far off."}, "notes": ["The gradients are for atoms at rest. Vzz is the tensor's principal value of largest size. A coupling is the size of eQVzz/h, for the isotope's tabulated quadrupole moment Q (Stone, IAEA, INDC(NDS)-0833, 2021). A site's number counts its element's sites in the structure's order.", "The remaining notes are on the crystal's structure and ground state.", "r²SCAN+rVV10 puts Cu's and Ag's filled d levels too high, so such a compound's gap is typically 1 to 2 eV too narrow, and can close."], "values": {"sites": {"Rb": {"Vzz_1e21_V_per_m2": 0.0}, "Ag": {"Vzz_1e21_V_per_m2": -1.24, "asymmetry": 0.0}, "B": {"Vzz_1e21_V_per_m2": -0.129, "asymmetry": 0.0, "isotope": "11B", "quadrupole_coupling_size_MHz": 0.127, "highest_NQR_line_MHz": 0.063}, "Br1": {"Vzz_1e21_V_per_m2": 48.2, "asymmetry": 0.0, "Vzz_axis": "along c (towards a neighbouring B)", "isotope": "79Br", "quadrupole_coupling_size_MHz": 360, "highest_NQR_line_MHz": 180}, "Br2": {"Vzz_1e21_V_per_m2": 46.6, "asymmetry": 0.3, "Vzz_axis": "towards a neighbouring B", "isotope": "79Br", "quadrupole_coupling_size_MHz": 348, "highest_NQR_line_MHz": 177}}}, "structure": {"cell": {"a": 6.373, "c": 27.741}, "sites": [["Rb", "3a", 0, 0, 0], ["Ag", "3b", 0, 0, 0.5], ["B", "6c", 0, 0, 0.2518], ["Br", "6c", 0, 0, 0.3244], ["Br", "18f", 0.0181, 0.3103, 0.772]], "relaxed_in": "r²SCAN+rVV10", "starting_structure": "a calculated one from the Alexandria database"}, "ground_state": {"method": "r²SCAN+rVV10", "program": "dft", "energy_above_hull_meV_per_atom": 7, "magnetic_order": "none"}, "notes_on_the_results": {"notes": ["By Löwdin's projections, Br1's p orbital along the axis of Vzz holds 1.41 electrons, and the two across it 1.92 each on average; Br2's p orbital along the axis of Vzz holds 1.42 electrons, and the two across it 1.91 each on average. These counts move charge from anions to cations, so they compare only between sites with like neighbours, and to about 0.03 electron. In our tests such counts followed large changes of a gradient, but not always those of about 10%.", "At Rb, Vzz is under 0.005 in size, and is counted as zero."]}, "run_times": {"this_property": ["r²SCAN+rVV10 single point with electric field gradients (12 atoms, 196 k-points): 8 s on 16 vCPUs (Intel Xeon).", "r²SCAN+rVV10 single point (12 atoms, 196 k-points): 13 s on 16 vCPUs (Intel Xeon).", "Together these used 5.6 vCPU-minutes."]}}